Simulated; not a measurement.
{"material": "amorphous SiO₂/largely crystalline HfO₂ with an oxide layer of 75% Y and 25% Mo", "family": "dipole layers between amorphous silica and largely crystalline hafnia", "design": {"dopant": "Y", "codopant": "Mo", "share": 25}, "added_cations_1e14_per_cm2": {"Mo": 1.81, "Y": 5.44}, "method": "Learned potentials made this structure. NEP89 quenched the two films, and PET-MAD relaxed them, and then, with every mass set to 25 u, melted the middle of the stack at 5000 K, held it at 3200 K for 4.5 ps, cooled it to 1400 K in 9 ps and then to 100 K, and relaxed it. r²SCAN at 500 eV (PAW, Γ point, dipole correction) then relaxed it for up to 12 steps, towards 0.12 eV/Å. Atoms tagged 0 stayed where the potentials put them, and those tagged 2 moved as one body. The undoped stacks' and crystalline oxides' values were calculated beforehand in the DFT code, with the same PAW files. A threshold shift is the vacuum step of a blank, which is the same stack with a layer of HfO₂, less this stack's.", "check_against_measurements": "This method missed its check: for six elements, differences between mean shifts were 0.32 V off, where 0.25 was allowed and predicting no change gives 0.44. That supports a large change's direction, and not its size. The other quantities are unchecked. No measured shift was compared for Mo. Measured with Y alone, in other stacks: −0.14 V for 0.1 nm of its oxide, and −0.22 V for 0.7 nm (Zheng et al., IEEE Transactions on Electron Devices, 2022).", "limits": "There is no silicon channel, gate metal or fixed charge, and the layer was put at the interface by hand. The potentials have no explicit long-range electrostatics. PET-MAD's energies favour large dipoles more than r²SCAN's do, so it probably exaggerates differences between layers. The slab's free faces can set its gap. The melt's height is fixed by an assumed volume for each oxide, which the added thickness mostly repeats.", "note": "This is one small glass. Its step scatters from glass to glass by 0.6 to 1.2 V, depending on the layer, so only the mean of many is a prediction. A state's shares are as the DFT code divides it among the atoms, and another division would give other shares.", "zero_of_the_shifts": "The blank only adds HfO₂ to HfO₂, which should shift nothing, yet its vacuum step lies 0.26 ± 0.05 V from that of the stack with no layer, for an unknown cause. So the zero of these shifts is unsure by about that much, and those from the blank were mostly more negative than the measured ones.", "threshold_shift_of_all_cells_V": {"mean": -0.419, "standard_error": 0.08, "cells": 128, "mean_from_the_stack_with_no_layer": -0.154}, "r2SCAN": {"vacuum_step_hafnia_less_silica_eV": -1.15, "slab_gap_eV": 1.887, "highest_filled_state_shares": {"Si": 0.0, "O": 0.95, "Hf": 0.03, "Y": 0.02, "Mo": 0.0}, "lowest_empty_state_shares": {"Si": 0.03, "O": 0.35, "Hf": 0.0, "Y": 0.02, "Mo": 0.61}, "threshold_shift_V": -0.629, "largest_force_left_eV_per_angstrom": 0.085, "dopants": {"Mo": {"effective_coordination_number": 4.07, "oxygen_bond_angstrom": 1.824, "share_of_its_oxygens_on_Si": 0.4, "share_of_its_oxygens_on_Hf": 0.1}, "Y": {"effective_coordination_number": 5.23, "oxygen_bond_angstrom": 2.258, "share_of_its_oxygens_on_Si": 0.38, "share_of_its_oxygens_on_Hf": 0.54}}, "Si_O_Si_bridges": 41, "oxygens_on_one_Si": 14, "O_O_bonds": 0}, "structure_from_the_learned_potentials": {"cell_angstrom": [10.5, 10.5, 30.0], "elements": "Si O O Si O O O O O O O O O O Si O O O O Si O Si O Si O O O Si O O Si O Si Si O O O O O Si O O Si Si Si Si Si O O O O O O Si Si O O O Si Si Si Si O O O O O O Si Si O O O O O Hf O O Hf Hf O O O Hf Hf O Hf O Hf O O Hf O O O O O O O O O O Hf Hf O Hf O Hf Hf Hf O O Hf O O O O O O O O Hf O O O O O O Hf O O Hf O Hf Hf O Hf O Hf Hf Hf O O O O O O Y Y O O Y O Y Mo O O O O O Y O Y O O O Mo", "tags": "01100000110010110111111101010010011001101110101111100110110000110000011012222112121222122211122222122121112111112111221112112121122211112221212211111111111111111111111", "positions_angstrom": [[5.218, 5.362, 8.174], [2.478, 6.573, 10.587], [8.456, 3.815, 9.635], [4.324, 3.213, 6.285], [1.137, 1.319, 6.101], [6.629, 0.207, 6.304], [0.399, 10.289, 8.255], [4.559, 6.758, 7.615], [10.2, 8.049, 14.645], [1.391, 0.674, 14.281], [2.836, 3.386, 5.643], [2.194, 7.564, 6.831], [0.799, 8.336, 10.19], [7.838, 1.337, 8.421], [2.251, 2.797, 9.544], [10.445, 5.699, 10.083], [4.456, 1.588, 6.414], [8.832, 9.092, 9.661], [8.001, 6.499, 9.56], [10.49, 1.751, 11.409], [4.945, 5.486, 9.811], [4.856, 9.397, 9.413], [3.358, 0.498, 12.59], [3.623, 6.226, 13.86], [0.028, 6.51, 5.683], [0.713, 0.305, 11.714], [10.154, 7.907, 7.836], [0.892, 6.822, 10.794], [5.563, 3.87, 5.409], [4.366, 4.037, 7.708], [1.871, 10.476, 12.86], [4.326, 9.26, 6.463], [7.028, 4.199, 6.111], [9.082, 5.316, 9.271], [0.329, 6.942, 12.296], [3.38, 8.829, 8.827], [7.637, 2.713, 6.319], [6.155, 8.386, 9.204], [3.318, 8.639, 17.151], [1.472, 2.885, 6.38], [3.118, 4.476, 17.492], [7.33, 8.272, 11.536], [7.558, 8.018, 9.986], [0.607, 7.782, 6.513], [0.899, 7.615, 13.674], [0.201, 0.11, 6.634], [10.406, 1.457, 14.244], [3.92, 5.531, 12.39], [10.347, 2.402, 12.88], [4.498, 7.582, 14.029], [1.641, 2.67, 19.267], [1.792, 2.91, 7.971], [9.182, 0.542, 6.322], [3.598, 5.41, 10.789], [7.897, 2.283, 9.746], [9.522, 5.233, 7.732], [6.354, 2.237, 10.292], [3.426, 1.708, 9.95], [10.381, 8.952, 9.068], [7.81, 1.194, 6.819], [5.103, 0.162, 6.855], [3.623, 8.076, 7.402], [0.822, 2.502, 10.287], [8.924, 1.502, 10.843], [5.194, 0.178, 8.463], [0.514, 9.245, 5.799], [6.644, 5.122, 7.406], [0.252, 3.848, 5.907], [9.777, 5.136, 6.145], [0.257, 3.066, 20.016], [2.783, 4.128, 10.26], [8.309, 4.967, 5.423], [0.209, 1.901, 21.153], [5.396, 8.477, 22.766], [5.397, 5.758, 22.582], [1.899, 7.012, 24.163], [1.898, 5.758, 22.582], [1.744, 7.624, 19.025], [8.814, 6.195, 20.412], [5.394, 1.757, 24.155], [4.668, 10.086, 15.476], [3.644, 0.464, 24.52], [3.666, 9.9, 20.889], [7.145, 9.594, 23.052], [0.146, 4.349, 23.069], [1.893, 3.232, 22.773], [3.603, 8.65, 19.162], [7.142, 2.904, 24.589], [8.892, 1.757, 24.158], [8.895, 3.235, 22.777], [8.552, 5.029, 18.887], [3.749, 3.35, 19.072], [7.105, 4.745, 21.002], [7.144, 8.158, 24.586], [1.889, 0.508, 22.568], [8.899, 5.763, 22.588], [8.892, 0.51, 22.569], [1.897, 8.479, 22.765], [0.125, 9.88, 17.073], [0.143, 2.903, 24.591], [5.394, 0.506, 22.568], [5.464, 10.043, 18.774], [3.645, 4.347, 23.062], [2.012, 0.849, 20.524], [0.104, 7.06, 20.918], [5.467, 0.792, 20.412], [3.647, 8.16, 24.584], [1.831, 6.233, 20.547], [5.394, 6.06, 20.394], [8.518, 9.146, 15.457], [7.203, 1.994, 20.562], [3.442, 4.658, 20.688], [5.396, 7.01, 24.164], [9.419, 2.547, 19.226], [0.169, 9.933, 20.721], [3.703, 1.916, 20.653], [7.142, 0.462, 24.525], [3.649, 5.715, 24.537], [4.434, 2.85, 12.196], [3.415, 1.945, 17.068], [7.231, 8.274, 16.87], [3.646, 9.595, 23.048], [5.293, 7.477, 18.683], [4.157, 5.419, 15.177], [7.146, 5.715, 24.542], [5.455, 4.665, 18.964], [8.896, 8.481, 22.774], [8.694, 10.312, 18.856], [7.218, 3.562, 19.124], [5.396, 3.231, 22.77], [0.154, 5.716, 24.545], [1.892, 1.757, 24.156], [9.346, 0.226, 14.007], [8.851, 0.832, 20.557], [7.16, 8.675, 18.952], [7.44, 2.664, 17.382], [0.147, 9.597, 23.05], [0.141, 0.462, 24.525], [8.898, 7.014, 24.17], [0.147, 8.954, 18.898], [7.145, 4.349, 23.067], [3.649, 7.197, 20.675], [3.643, 2.904, 24.586], [0.15, 8.16, 24.584], [7.175, 9.094, 14.052], [2.395, 3.332, 14.755], [2.044, 6.548, 14.15], [8.066, 10.118, 12.302], [2.383, 0.016, 16.524], [7.062, 7.27, 20.476], [9.044, 7.762, 18.949], [5.076, 7.883, 16.252], [0.274, 4.54, 20.694], [4.994, 9.571, 13.376], [3.606, 3.641, 15.885], [6.163, 0.803, 12.462], [2.122, 10.284, 18.825], [7.737, 0.291, 16.216], [5.165, 2.917, 15.424], [7.15, 9.926, 20.887], [5.782, 1.243, 16.761], [5.387, 2.167, 18.85], [9.216, 1.452, 17.213], [4.791, 9.911, 10.913], [10.31, 2.242, 15.595], [1.857, 8.895, 13.184], [4.869, 1.538, 11.273]]}, "structure_after_r2SCAN": {"cell_angstrom": [10.5, 10.5, 30.0], "elements": "Si O O Si O O O O O O O O O O Si O O O O Si O Si O Si O O O Si O O Si O Si Si O O O O O Si O O Si Si Si Si Si O O O O O O Si Si O O O Si Si Si Si O O O O O O Si Si O O O O O Hf O O Hf Hf O O O Hf Hf O Hf O Hf O O Hf O O O O O O O O O O Hf Hf O Hf O Hf Hf Hf O O Hf O O O O O O O O Hf O O O O O O Hf O O Hf O Hf Hf O Hf O Hf Hf Hf O O O O O O Y Y O O Y O Y Mo O O O O O Y O Y O O O Mo", "tags": "01100000110010110111111101010010011001101110101111100110110000110000011012222112121222122211122222122121112111112111221112112121122211112221212211111111111111111111111", "positions_angstrom": [[5.218, 5.362, 8.174], [2.514, 6.569, 10.495], [8.479, 3.816, 9.63], [4.324, 3.213, 6.285], [1.137, 1.319, 6.101], [6.629, 0.207, 6.304], [0.399, 10.289, 8.255], [4.559, 6.758, 7.615], [10.253, 8.072, 14.524], [1.433, 0.619, 14.18], [2.836, 3.386, 5.643], [2.194, 7.564, 6.831], [0.816, 8.33, 10.172], [7.838, 1.337, 8.421], [2.277, 2.78, 9.531], [10.478, 5.687, 10.042], [4.456, 1.588, 6.414], [8.844, 9.078, 9.703], [8.016, 6.495, 9.578], [10.514, 1.746, 11.37], [4.974, 5.479, 9.802], [4.869, 9.378, 9.386], [3.419, 0.48, 12.525], [3.658, 6.18, 13.814], [0.028, 6.51, 5.683], [0.748, 0.296, 11.647], [10.154, 7.907, 7.836], [0.934, 6.804, 10.739], [5.563, 3.87, 5.409], [4.366, 4.037, 7.708], [1.936, 10.444, 12.758], [4.326, 9.26, 6.463], [7.028, 4.199, 6.111], [9.094, 5.314, 9.271], [0.4, 6.875, 12.249], [3.38, 8.829, 8.827], [7.637, 2.713, 6.319], [6.175, 8.382, 9.132], [3.249, 8.633, 16.987], [1.472, 2.885, 6.38], [2.989, 4.35, 17.264], [7.228, 8.295, 11.5], [7.539, 8.01, 9.97], [0.607, 7.782, 6.513], [0.962, 7.601, 13.596], [0.201, 0.11, 6.634], [10.479, 1.454, 14.185], [3.919, 5.514, 12.334], [10.413, 2.406, 12.837], [4.585, 7.497, 13.978], [1.515, 2.66, 19.081], [1.792, 2.91, 7.971], [9.182, 0.542, 6.322], [3.613, 5.398, 10.745], [7.907, 2.291, 9.742], [9.522, 5.233, 7.732], [6.365, 2.278, 10.267], [3.452, 1.697, 9.918], [10.381, 8.952, 9.068], [7.81, 1.194, 6.819], [5.103, 0.162, 6.855], [3.623, 8.076, 7.402], [0.839, 2.5, 10.254], [8.944, 1.503, 10.824], [5.194, 0.178, 8.463], [0.514, 9.245, 5.799], [6.644, 5.122, 7.406], [0.252, 3.848, 5.907], [9.777, 5.136, 6.145], [0.146, 3.067, 19.841], [2.799, 4.118, 10.233], [8.309, 4.967, 5.423], [0.097, 1.919, 20.994], [5.274, 8.47, 22.581], [5.276, 5.751, 22.396], [1.778, 7.006, 23.978], [1.777, 5.752, 22.396], [1.618, 7.624, 18.849], [8.702, 6.187, 20.247], [5.272, 1.75, 23.97], [4.697, 10.025, 15.308], [3.523, 0.457, 24.334], [3.53, 9.902, 20.687], [7.024, 9.588, 22.867], [0.025, 4.343, 22.884], [1.772, 3.226, 22.588], [3.475, 8.635, 18.993], [7.021, 2.898, 24.404], [8.771, 1.75, 23.972], [8.774, 3.229, 22.591], [8.424, 5.054, 18.698], [3.635, 3.364, 18.894], [6.986, 4.737, 20.815], [7.023, 8.152, 24.4], [1.768, 0.502, 22.383], [8.778, 5.757, 22.402], [8.771, 0.503, 22.383], [1.776, 8.472, 22.58], [-0.087, 9.777, 16.848], [0.022, 2.897, 24.406], [5.273, 0.5, 22.382], [5.374, 10.068, 18.583], [3.524, 4.34, 22.877], [1.885, 0.841, 20.342], [-0.002, 7.058, 20.778], [5.344, 0.814, 20.216], [3.526, 8.154, 24.399], [1.703, 6.234, 20.375], [5.279, 6.073, 20.224], [8.59, 9.16, 15.444], [7.074, 2.0, 20.379], [3.324, 4.654, 20.507], [5.275, 7.004, 23.979], [9.291, 2.571, 19.079], [0.06, 9.942, 20.56], [3.576, 1.91, 20.461], [7.021, 0.456, 24.339], [3.528, 5.709, 24.351], [4.486, 2.839, 12.164], [3.335, 1.843, 16.852], [7.229, 8.316, 16.791], [3.525, 9.589, 22.863], [5.209, 7.51, 18.555], [4.152, 5.282, 15.064], [7.025, 5.709, 24.357], [5.324, 4.697, 18.778], [8.775, 8.475, 22.589], [8.628, 10.335, 18.702], [7.086, 3.587, 18.939], [5.275, 3.225, 22.585], [0.032, 5.71, 24.36], [1.771, 1.75, 23.971], [9.389, 0.257, 13.967], [8.738, 0.864, 20.393], [7.07, 8.691, 18.859], [7.337, 2.688, 17.202], [0.026, 9.591, 22.865], [0.02, 0.456, 24.34], [8.777, 7.007, 23.985], [0.025, 8.963, 18.737], [7.024, 4.343, 22.882], [3.526, 7.195, 20.5], [3.522, 2.898, 24.4], [0.029, 8.153, 24.398], [7.27, 9.079, 13.978], [2.352, 3.254, 14.489], [2.1, 6.563, 14.131], [8.162, 10.072, 12.259], [2.309, -0.028, 16.34], [6.952, 7.27, 20.358], [8.937, 7.768, 18.853], [5.099, 7.956, 16.154], [0.158, 4.543, 20.502], [5.104, 9.456, 13.216], [3.531, 3.519, 15.664], [6.227, 0.761, 12.357], [1.94, 10.27, 18.627], [7.7, 0.314, 16.068], [5.078, 2.775, 15.199], [7.038, 9.936, 20.701], [5.717, 1.196, 16.595], [5.27, 2.195, 18.667], [9.12, 1.509, 17.065], [4.796, 9.85, 10.887], [10.436, 2.198, 15.565], [1.929, 8.858, 13.056], [4.902, 1.518, 11.252]]}, "run_times": ["melt and quench of 2 cells with the learned potential PET-MAD, 64 runs (167 atoms): 3,238 to 5,527 s each on 4 vCPUs (AMD EPYC, Intel Xeon).", "r²SCAN relaxation, 128 runs (167 atoms): 131 to 953 s each on 16 vCPUs (AMD EPYC, Intel Xeon).", "HSE06 single point, 4 runs (167 atoms): 482 to 805 s each on 16 vCPUs (AMD EPYC, Intel Xeon)."]}